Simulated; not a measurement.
{"subject": "a clean grain boundary", "material": "Al (fcc)", "boundary": "Σ55 (756)[11-2] symmetric tilt boundary", "method": "Plane-wave PAW DFT in our DFT code, at 0 K, without vibrations or spin–orbit coupling. The cell is a periodic bicrystal of 144 atoms, with two equivalent boundaries about 14 Å apart. r²SCAN relaxed its atoms (to 0.01 eV/Å, from a shaken start in place of the program's test for saddles) and its third vector, with the other two held at r²SCAN's bulk lattice. The boundary's energy is the bicrystal's excess over the perfect crystal, on the same k-points in the plane. The work of separation is the energy to part one boundary into two faces in the same repeat, so it has no plastic work and no larger reconstruction. The faces are as the cut leaves them, and may keep part of the boundary. r²SCAN relaxed the faces on a coarser mesh, and their energy is on the bicrystal's. The values in PBEsol and RPBE are single points on r²SCAN's structures, scaled evenly to each method's own bulk volume. The bicrystal's mesh has 92 k-points, a Gaussian smearing of 0.15 eV is extrapolated to none, and the smooth cutoff's middle is 450 eV in r²SCAN, 450 eV in PBEsol and 450 eV in RPBE. The search for lower electronic states was on for these energies.", "search": "Potentials only proposed the structures. 2,584 trials, many with annealing, varied the grains' slide and the boundary's number of atoms, in one coincidence cell alone. Most ran on the learned potential NEP89, and the learned potential PET-MAD ranked the best. The first two searches, which were independent, ended on the same energy. r²SCAN relaxed 3 candidates, and this is the lowest that ended soundly, or the simplest within 0.003 J/m² plus 0.7% of it. The cut is the weakest that the potential found among 103 flat and wavy ones, with the two weakest compared in r²SCAN.", "lab_check": "This sort missed its lab check, of clean boundaries in metals. The median of three of our higher-energy boundaries stood for a polycrystal. The energies were measured hot, and ours are at 0 K. Works of separation are unchecked.", "our_tests": "These are of samples from all our crystals. Of 62 boundaries searched again, about three times as long and from other seeds, 4 fell by 3 to 5% in energy and no other by over 1%. In 30, grains 1.7 times as thick changed the energy by 1.3% on average (at most 6.5%), and the excess volume by 0.03 Å (10% of its mean). Relaxing 13 again, with no symmetry and the program's own tolerances and test for saddles, left 12 within 0.5%, while one grain of the other transformed. On six, VASP's r²SCAN was within 3% of our DFT code's in the work of separation, and in the energy within 4%, or 0.003 J/m² for a twin of 0.02.", "geometry": {"relation": "The upper grain is the lower one turned by 180° about the boundary's normal.", "disorientation_deg": 57.6, "lower_grain's_directions": {"x": "[11-2]", "y": "[-8 10 1]"}, "r²SCAN_lattice_constants_A": [3.995, 3.995, 3.995], "in_series": ["symmetric tilt about [11-2], at 164.5° (the tilt angle, which is 0° on (1-10))"]}, "boundary_energy_J_m2": {"r²SCAN": 0.548, "PBEsol": 0.466, "RPBE": 0.414}, "work_of_separation_J_m2": {"r²SCAN": 1.46, "PBEsol": 1.62, "RPBE": 1.2}, "agreement": "The methods agree on the sign of the boundary's energy, and span 24% of r²SCAN's value. The methods agree on the sign of the work of separation, and span 29% of r²SCAN's value.", "r²SCAN_plain_faces": {"about": "r²SCAN relaxed the perfect crystal's slab, 14 Å thick or more and in its smallest repeat, at the flat cut on this plane that the potential found weakest. Where the grains' planes differ, it's the mean of their two slabs. The work to those faces is the work of that cleaving less the boundary's energy.", "work_of_cleaving_the_perfect_crystal_J_m2": 2.01, "work_of_separation_to_those_faces_J_m2": 1.46}, "r²SCAN_form": {"about": "A bond joins atoms within 3.41 Å. An atom is disturbed if its nearest shells, of twelve or more atoms, lie, as a root mean square, over a tenth of the shortest bond from their places in either grain. A hole's radius is the distance from its middle to the nearest nucleus. Counts are for one boundary.", "excess_volume_A3_per_A2": 0.33, "repeat_in_coincidence_cells": 1, "repeat's_area_A2": 83.7, "the_boundary's_plane_is": "a glide plane", "disturbed_atoms_per_nm2": 31.1, "net_bonds_missing_per_nm2": 12.0, "bonds_cut_in_separation_per_nm2": 35.9, "shortest_distances_A": {"bicrystal": {"Al–Al": 2.63}, "bulk": {"Al–Al": 2.82}}, "roomiest_hole's_radius_A": {"bicrystal": 2.35, "bulk": 2.0}}, "r²SCAN_sites": {"about": "The 12 most disturbed of the boundary's unlike sites, and then the bulk's.", "columns": ["element", "height_over_the_boundary_A", "in_each_repeat", "bonds", "shortest_bond_A", "mean_bond_A", "voronoi_volume_A3"], "rows": [["Al", 0.57, 2, 9, 2.63, 2.7, 16.2], ["Al", 1.84, 2, 11, 2.78, 2.9, 18.2], ["Al", 1.51, 2, 11, 2.66, 2.81, 16.4], ["Al", 1.78, 2, 12, 2.75, 2.87, 16.6], ["Al", 1.68, 2, 12, 2.69, 2.82, 15.9], ["Al", 1.73, 2, 12, 2.8, 2.85, 16.3], ["Al", 1.24, 2, 10, 2.63, 2.81, 17.3], ["Al", 2.34, 2, 11, 2.66, 2.85, 17.2], ["Al", 0.59, 2, 11, 2.74, 2.79, 16.3], ["Al", 0.62, 2, 12, 2.79, 2.96, 18.6], ["Al", 2.62, 2, 11, 2.67, 2.81, 16.6], ["Al", 0.62, 2, 12, 2.78, 2.84, 16.2], ["Al", "bulk", null, 12, 2.82, 2.82, 15.9]]}, "r²SCAN_other_forms": [{"repeat_in_coincidence_cells": 1, "boundary_energy_J_m2": 0.566, "excess_volume_A3_per_A2": 0.31}, {"repeat_in_coincidence_cells": 1, "boundary_energy_J_m2": 0.573, "excess_volume_A3_per_A2": 0.33}], "r²SCAN_structure": {"about": "The relaxed bicrystal, in Cartesian Å. One boundary lies at z = 14.04, and the other at about 0.", "cell": [[4.892, 0.0, 0.0], [1.631, 17.104, 0.0], [0.0, 0.0, 28.075]], "atoms": ["Al 3.67 11.17 0.57", "Al 1.24 9.86 0.59", "Al 3.69 8.39 0.62", "Al 3.72 5.56 0.62", "Al 1.25 7.03 0.65", "Al 1.30 4.32 1.24", "Al 3.66 2.87 1.51", "Al 1.25 1.39 1.68", "Al 5.32 17.07 1.73", "Al 2.87 15.66 1.78", "Al 5.30 14.25 1.84", "Al 2.83 12.97 2.34", "Al 5.34 11.55 2.62", "Al 2.85 10.07 2.85", "Al 5.30 8.67 2.94", "Al 2.85 7.26 3.03", "Al 5.28 5.93 3.25", "Al 2.86 4.55 3.52", "Al 0.43 3.14 3.71", "Al 2.87 1.70 3.90", "Al 0.40 0.29 4.05", "Al 4.47 15.99 4.17", "Al 2.01 14.63 4.38", "Al 4.48 13.25 4.62", "Al 2.05 11.83 4.86", "Al 4.50 10.42 5.05", "Al 2.04 9.00 5.25", "Al 4.48 7.62 5.40", "Al 2.03 6.23 5.58", "Al 4.49 4.83 5.79", "Al 2.04 3.42 5.98", "Al 4.49 2.02 6.16", "Al 2.04 0.61 6.33", "Al 6.10 16.32 6.51", "Al 3.65 14.93 6.70", "Al 6.11 13.53 6.92", "Al 3.68 12.13 7.12", "Al 1.24 10.73 7.34", "Al 3.69 9.34 7.53", "Al 1.22 7.94 7.71", "Al 3.66 6.54 7.88", "Al 1.22 5.13 8.06", "Al 3.66 3.72 8.25", "Al 1.23 2.32 8.45", "Al 3.68 0.94 8.64", "Al 2.85 16.66 8.79", "Al 5.28 15.24 8.99", "Al 2.84 13.82 9.17", "Al 5.31 12.41 9.42", "Al 2.88 11.02 9.66", "Al 5.31 9.66 9.87", "Al 2.86 8.26 9.98", "Al 5.29 6.85 10.13", "Al 2.83 5.42 10.33", "Al 0.40 4.01 10.52", "Al 2.88 2.63 10.79", "Al 0.41 1.29 11.01", "Al 4.49 16.98 11.10", "Al 2.04 15.59 11.18", "Al 4.44 14.11 11.41", "Al 2.06 12.69 11.70", "Al 4.48 11.41 12.20", "Al 2.02 9.99 12.25", "Al 4.46 8.59 12.31", "Al 2.01 7.16 12.36", "Al 4.49 5.68 12.52", "Al 1.96 4.23 12.80", "Al 2.01 1.52 13.39", "Al 4.44 2.99 13.41", "Al 4.46 0.16 13.42", "Al 3.66 15.80 13.45", "Al 6.11 14.48 13.47", "Al 2.85 5.93 14.61", "Al 5.29 7.25 14.62", "Al 2.83 8.71 14.65", "Al 2.80 11.54 14.66", "Al 5.28 10.08 14.68", "Al 5.22 12.79 15.27", "Al 2.86 14.24 15.55", "Al 5.28 15.72 15.71", "Al 1.20 0.03 15.76", "Al 3.65 1.44 15.82", "Al 1.22 2.86 15.88", "Al 3.69 4.13 16.37", "Al 1.18 5.55 16.66", "Al 3.67 7.04 16.89", "Al 1.22 8.43 16.98", "Al 3.68 9.85 17.07", "Al 1.25 11.18 17.28", "Al 3.66 12.56 17.56", "Al 6.10 13.97 17.75", "Al 3.65 15.40 17.94", "Al 6.12 16.81 18.09", "Al 2.05 1.11 18.20", "Al 4.51 2.47 18.41", "Al 2.04 3.86 18.66", "Al 4.47 5.27 18.90", "Al 2.02 6.69 19.09", "Al 4.48 8.11 19.28", "Al 2.05 9.49 19.44", "Al 4.49 10.88 19.62", "Al 2.03 12.27 19.82", "Al 4.48 13.68 20.01", "Al 2.03 15.09 20.19", "Al 4.48 16.50 20.37", "Al 0.43 0.79 20.55", "Al 2.87 2.18 20.74", "Al 0.42 3.57 20.95", "Al 2.84 4.98 21.16", "Al 5.28 6.38 21.38", "Al 2.84 7.77 21.56", "Al 5.30 9.16 21.75", "Al 2.86 10.57 21.92", "Al 5.31 11.98 22.10", "Al 2.86 13.38 22.29", "Al 5.29 14.78 22.49", "Al 2.84 16.17 22.67", "Al 3.67 0.45 22.83", "Al 1.24 1.86 23.02", "Al 3.68 3.28 23.21", "Al 1.22 4.69 23.46", "Al 3.64 6.08 23.70", "Al 1.21 7.44 23.91", "Al 3.67 8.84 24.02", "Al 1.24 10.26 24.17", "Al 3.69 11.69 24.37", "Al 6.13 13.10 24.55", "Al 3.65 14.48 24.83", "Al 6.11 15.81 25.04", "Al 2.04 0.12 25.14", "Al 4.48 1.51 25.22", "Al 2.08 3.00 25.45", "Al 4.46 4.42 25.74", "Al 2.04 5.69 26.24", "Al 4.50 7.11 26.29", "Al 2.06 8.52 26.35", "Al 4.51 9.94 26.40", "Al 2.03 11.42 26.56", "Al 4.56 12.87 26.84", "Al 4.51 15.58 27.43", "Al 2.09 14.12 27.45", "Al 2.06 16.95 27.46", "Al 2.87 1.30 27.49", "Al 0.41 2.62 27.51"]}, "run_times": ["search for the boundary's low forms, on the learned potential NEP89 (in LAMMPS) and the learned potential PET-MAD, 2 runs: 529 to 821 s each on 16 vCPUs (AMD EPYC).", "r²SCAN relaxation of the bulk, in our DFT code (1 atoms): 8 s on 16 vCPUs (AMD EPYC).", "r²SCAN relaxation of one form of the boundary, with single points of it and of the perfect crystal, in our DFT code, 3 runs (144 to 150 atoms): 157 to 743 s each on 32 vCPUs (AMD EPYC, Intel Xeon).", "r²SCAN single points of the bicrystal and the perfect crystal, in our DFT code, 3 runs (144 to 150 atoms): 304 to 624 s each on 32 vCPUs (AMD EPYC 9755, Intel Xeon).", "search for the weakest cut, on the learned potential PET-MAD (144 atoms): 151 s on 16 vCPUs (AMD EPYC).", "r²SCAN relaxation and single point of the cleaved cell, in our DFT code, 2 runs (144 atoms): 795 to 2,604 s each on 32 vCPUs (Intel Xeon).", "PBEsol relaxation of the bulk, in our DFT code (1 atoms): 8 s on 16 vCPUs (AMD EPYC).", "PBEsol single points of the bicrystal and the perfect crystal, in our DFT code (144 atoms): 349 s on 32 vCPUs (Intel Xeon).", "PBEsol single point of the cleaved cell, in our DFT code (144 atoms): 627 s on 32 vCPUs (Intel Xeon).", "RPBE relaxation of the bulk, in our DFT code (1 atoms): 9 s on 16 vCPUs (AMD EPYC).", "RPBE single points of the bicrystal and the perfect crystal, in our DFT code (144 atoms): 459 s on 32 vCPUs (AMD EPYC 9755).", "RPBE single point of the cleaved cell, in our DFT code (144 atoms): 181 s on 32 vCPUs (AMD EPYC).", "search for the perfect crystal's weakest flat cut, on the learned potential PET-MAD (74 atoms): 31 s on 8 vCPUs (AMD EPYC).", "r²SCAN relaxation and single point of the cleaved cell, in our DFT code (74 atoms): 233 s on 16 vCPUs (Intel Xeon 6975P-C)."]}